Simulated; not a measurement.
{"formula": "LaInGeS4", "space_group": "P2_1", "property": "point defect", "of": {"defect": "interstitial H"}, "method": {"name": "r²SCAN+rVV10 supercell at one k-point, searched from several starting structures in PBEsol, corrected for its size, and set against HSE06's band edges", "program": "VASP 6.6.1, with our DFT code for the band edges and the permittivity, and pydefect 0.10.1 for the correction"}, "notes": ["Charges from +1 to −1 were calculated, in a supercell of 56 atoms whose images lie 11.3 Å apart. There, at one mean-value k-point, away from Γ, VASP relaxed twelve defect structures with PBEsol, and then, with r²SCAN+rVV10, the best at each charge that the defect held. A relaxation stops, often at its first step in the second functional, once it is predicted to gain under 4 meV more in the first or 8 meV in the second, and that gain is counted. One that runs out of steps may have up to 50 meV left. The size correction (after Kumagai and Oba) uses a static permittivity of 15.1 to 19.4 by axis.", "H₂ is taken as no richer than at 1000 K and 1 bar, and all else is at 0 K. Steam and hydrogen's other gaseous compounds are counted only as solids at 0 K, so in a crystal that hydrogen reduces easily the true formation energy is higher.", "Only its likeliest places were calculated, so a lower one may have been missed. Only the nearest neighbours are listed, so longer bonds may be left out.", "The remaining notes are on the crystal's structure and ground state.", "The gap in r²SCAN+rVV10 is typically 20 to 30% too narrow, by our tests."], "caution": "The crystal's structure or ground state is in some doubt; see the notes after the results.", "structure": {"cell": {"a": 6.658, "b": 6.712, "c": 8.517, "beta": 107.42}, "sites": [["La", "2a", 0.2355, 0, 0.0554], ["In", "2a", 0.2801, 0.0933, 0.5676], ["Ge", "2a", 0.2111, 0.5316, 0.8064], ["S", "2a", 0.0244, 0.2744, 0.2364], ["S", "2a", 0.0147, 0.2599, 0.7778], ["S", "2a", 0.4046, 0.5675, 0.0688], ["S", "2a", 0.4103, 0.5181, 0.6423]], "relaxed_in": "r²SCAN+rVV10", "starting_structure": "a calculated one from the Open Quantum Materials Database"}, "values": {"host_band_gap_eV": 2.17, "stable_charges": [1, -1], "transition_levels": [{"charges": "+1/-1", "above_valence_band_eV": 1.28, "below_conduction_band_eV": 0.89}], "formation_energy_with_fermi_level_at_valence_band_top_eV": {"+1": 0.29, "0": 1.93, "-1": 2.84}, "formation_energy_with_fermi_level_in_mid_gap_eV": 1.38, "growth_for_these_energies": {"favours_the_defect": "most", "chemical_potentials_from_elements_at_0_K_eV": {"H": -0.71}, "in_equilibrium_with": ["H₂ gas at 1000 K and 1 bar"]}, "capture_of_a_carrier": {"charge_before": 0, "captures": "electron", "zero_phonon_line_eV": 1.25, "relaxation_energy_eV": 0.94, "mean_phonon_energy_meV": 14, "huang_rhys_factor": 66.1, "classical_barrier_to_nonradiative_capture_eV": 0.03, "emission_peak_if_radiative_eV": null, "emission_width_at_300_K_eV": null}}, "ground_state": {"method": "r²SCAN+rVV10", "program": "our DFT code", "energy_above_hull_meV_per_atom": 126, "magnetic_order": "none"}, "notes_on_the_results": {"notes": ["Aligned by the mean electrostatic potential, HSE06's valence-band top lies 0.21 eV below r²SCAN+rVV10's, and its conduction-band bottom 0.23 eV above r²SCAN+rVV10's, whose gap is 1.73 eV with the supercell's settings. Unless it is said below, a deep level stays put while those edges move, so its depth changes by that edge's shift.", "The level (+1/−1) takes more than one electron at once (negative U), and there the charge 0 lies 0.36 eV higher.", "At a charge of +1, it has 1 S at 1.37 Å, and one In atom has moved 0.8 Å away from it. At a charge of −1, it has 1 S at 1.35 Å, and one S atom has moved 1.0 Å off its site.", "At a charge of 0 the defect can capture an electron from the conduction-band bottom, which frees 1.25 eV. The atoms then move, by 11.3 amu^½ Å in mass-weighted distance, and give 0.94 eV to phonons, so the emission peaks at 0.32 eV. Of that relaxation, 0.10 eV is the correction for the cell's size, mostly for the ions' polarisation beyond it. The motion and its forces are only those within the cell. By the forces that set off that motion, the phonons' mean energy is 14 meV, and so the Huang–Rhys factor is 66. That makes the band 0.27 eV wide at half its height in the cold, and 0.52 eV at 300 K. The two states' parabolas cross 0.03 eV up, which is the classical barrier to capture without light. Any error in HSE06's gap passes into these energies. This capture is at the level (0/−1), 0.92 eV above the valence-band top and 1.25 eV below the conduction-band bottom. That isn't among the levels above, since the state at a charge of 0 misses being stable by 0.36 eV where it comes nearest. In that state, with one unpaired electron and 47% of the atoms' spin on one Ge and one S, it has 1 S at 1.35 Å. Stiff modes rule the phonons' mean energy, so the Huang–Rhys factor is a lower bound. By these energies so much of what the capture frees goes to phonons that it would hardly give light, so its peak and width are only for information. The electron is taken from its band's edge, though by this method it first traps itself in this crystal, by perhaps 0.16 eV, which would lower the zero-phonon line by as much. In our tests in GaN, this method's emission peaks were 0.15 to 0.9 eV too low.", "Much of the conduction-band bottom lies on La, whose 4f levels r²SCAN+rVV10 misplaces, so the defect's levels are less sure than usual. In r²SCAN+rVV10 the lowest state at a charge of −1 came from the proton's own structure, and lies 0.38 eV below the best from the other starting structures. From +1 to that state the H stays bonded to S, and one Ge–S bond lengthens from 2.30 to 3.05 Å.", "H is bonded at −1 as it is at +1, so it isn't a hydride there, and the two electrons are on the host.", "The remaining notes are on the crystal's structure and ground state.", "The crystal's relaxation moved far from the starting structure."], "on_the_method": {"known_error": "This sort of defect wasn't checked systematically, but donors' levels deeper than 0.1 eV were 0.4 eV from measured ones on average, and anion vacancies' 0.6 eV; formation energies were 0.5 eV off for Schottky and Frenkel pairs, nearly all in halides, and a like calculation of neutral oxygen vacancies was 0.8 eV off."}}, "run_times": {"this_property": ["Our DFT code, r²SCAN single point (14 atoms, 24 k-points): 12 s on 4 vCPUs (AMD EPYC).", "Our DFT code, r²SCAN single point (14 atoms, 120 k-points): 12 s on 16 vCPUs (AMD EPYC).", "Our DFT code, r²SCAN single point with band energies, 2 runs (14 atoms, 24 k-points): 17 s (bands at 74 k-points) and 19 s (bands at 85 k-points) on 16 vCPUs (AMD EPYC).", "Our DFT code, r²SCAN single point with band energies (14 atoms, 60 k-points, bands at 4 k-points): 20 s on 4 vCPUs (AMD EPYC).", "Our DFT code, HSE06 single point with band energies (14 atoms, 24 k-points, bands at 4 k-points): 2.7 min on 16 vCPUs (AMD EPYC).", "Our DFT code, r²SCAN DFPT Γ-point phonons, permittivity and Born charges with their ground state (14 atoms, 48 k-points, further k-points of its own for the field's response): 83 s on 16 vCPUs (AMD EPYC).", "pydefect, finite-size charge corrections, 15 runs: 2 s each on 4 vCPUs (AMD EPYC), summing to 30 s.", "Its runs, timed or not, include those on the perfect crystal, and any on an element, but not those behind its hull of competing phases."]}}